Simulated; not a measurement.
{"step": "H2* + O* → OH* + H*", "covered_by": "O*, 9 in the cell, or 8.0 a nm²", "face": "Mo(110)", "about": "Part of a network of reactions for the thermal atomic layer deposition of Mo on itself. The slab was cut from the crystal at rev-vdW-DF2's lattice (a = 3.149 Å), and is 6.7 Å thick, with its lowest 50% of atoms held. In rev-vdW-DF2's tests of this slab with Cl, CO and an adatom, a finer k-mesh than the energies' moved an energy of adsorption by up to 0.03 eV (1.5%), a wider cell (where the site was the same) by 0.02 eV (0.8%), and more held layers by 0.02 eV (0.9%), where the percentages are of those energies' mean size. ", "method": "Plane-wave PAW DFT in our DFT code. rev-vdW-DF2 made the structures and vibrations, from starts that learned potentials proposed, and r²SCAN+rVV10, optB88-vdW and RPBE are single points on those structures. optB88-vdW is close kin to rev-vdW-DF2, so their agreement shows little. RPBE has no dispersion, so it binds large fragments too weakly, to the slab and to each other. A star marks what is adsorbed. Energies are electronic, with no zero-point energy unless they say so. PET-MAD ran with D3 dispersion. The slab is Mo64, with its lowest 32 atoms held, in a cell of 1.12 nm² by 22.5 Å, with a dipole correction. Its k-mesh is 2×2 shifted for structures and 3×3 for energies, which are extrapolated from a Gaussian smearing of 0.2 eV. Each energy had a search for lower electronic states. rev-vdW-DF2's also tested for a magnet, and the other methods have spin only where it found one. In a bond or a structure the slab's atoms are marked (s) and the layer's (l), and z is from the slab's highest atom under the layer alone. Atoms count as bonded within 1.22 times the sum of their covalent radii plus 0.1 Å, and hollows of different stacking aren't told apart. Wavenumbers are with the slab held still, so by the reduced mass the stretch of a bond to one of its atoms is too low, by up to about half where that atom is much the lighter. The layer is held still too, so the stretch of a heavy atom's bond to one of its light atoms can be several times too low. The layer's copies are spectators, and whatever the equation names is added to them. Every structure has that same count, which stay whole on the slab but are arranged anew, and its energy is taken against the layer alone, as its own search arranged it, which needn't be the lowest way. What is added can squeeze the spectators into the rest of a small cell, which can cost more than on a wide face at this coverage. Only a metal atom that is added, bare or in a complex, may bond to spectators, and not if one of its ligands is their like. Any other bond to one counts as another species, and so as another step. Whether such a layer would form, or last at a process's temperature, isn't tested here. Each reactant and product is at its lowest found, in a cell of its own with the whole layer. But H2* was sought by landing the free molecule, so a lower form may lie behind a barrier. A path may pass through such a form, and the values still count from the given one.", "the_layer_alone_in_rev-vdW-DF2": {"copies_by_their_bonds": {"O to 3 Mo": 9}}, "search": "The learned potential PET-MAD began 18 scans and 40 guesses with the bonds half made, tried tops in 32 further arrangements of the spectators, and refined the lowest. DFT tried 2 of its lowest paths, and a lower one may exist. Moves between sites, of the spectators too, are taken to be faster than the step.", "known_errors": ["Against 15 barriers of small molecules on Ru, Rh, Ir and NiAl, derived from measurements (three are those of functionals that match molecular beams, one of them RPBE), the mean absolute error was 0.41 eV (46% of the mean size) in rev-vdW-DF2, 0.50 (55%) in r²SCAN+rVV10, 0.35 (39%) in optB88-vdW and 0.16 (18%) in RPBE. On average rev-vdW-DF2 put the 7 from the gas 0.56 eV (77%) too low, the 5 splittings on the surface 0.29 eV (31%) too low and the 3 recombinations 0.28 eV (22%) too high. In rev-vdW-DF2, 29 differences between them of over 0.2 eV (0.87 on average) were 58% off, and 86% had the right sign. So rev-vdW-DF2 missed our pass mark (0.2 eV and 25%, with differences under 50% off and 85% right in sign). RPBE met it. Trends between faces are barely tested. No measured case had a halogen, a precursor or a large ligand, or was on Mo or a silicide.", "That check is of clean faces. Among spectators only two values were checked, water's binding among O on Ru and CO's barrier to burning among O on Rh (with 0.44 of a layer, against the measured 0.5), and the mean absolute error was 0.18 eV (20% of the mean size) in rev-vdW-DF2, 0.33 (37%) in r²SCAN+rVV10, 0.18 (21%) in optB88-vdW and 0.27 (30%) in RPBE. These are too few for a pass.", "A lower arrangement may exist. A fragment that is no step's reactant has seldom had such a start.", "Of 161 random states and tops on covered faces, a search twice as long from another seed found one lower by over 0.1 eV for 29 (18%), by 1.12 eV at most, and only a higher one for 25. It found one for 1 of the 2 that had none.", "In 14 random cases with no spin in the narrower cells, VASP's r²SCAN+rVV10 gave the saddles' heights over their two ends within 0.008 eV of this program's on average (1.0% of their mean size), and 0.04 eV at worst."], "outcome": "The top is a saddle that was converged on DFT's forces, with a negative curvature along its mode. DFT relaxations from its two sides gave the structures before and after it. Those could stop at 0.05 eV/Å, so either may be a shelf and no true minimum.", "top_above_the_reactants_eV": {"covered": {"rev-vdW-DF2": 0.84, "optB88-vdW": 0.94, "RPBE": 0.98}}, "top_above_the_products_eV": {"covered": {"rev-vdW-DF2": 1.05, "r²SCAN+rVV10": 1.11, "optB88-vdW": 1.08, "RPBE": 1.02, "range": "0.09 eV, 8% of their mean size (0.06 eV without RPBE)"}}, "reaction_energy_eV": {"covered": {"rev-vdW-DF2": -0.21, "optB88-vdW": -0.13, "RPBE": -0.04, "signs": "agree"}, "clean": {"rev-vdW-DF2": 0.11, "r²SCAN+rVV10": 0.04, "optB88-vdW": 0.12, "RPBE": 0.15}}, "rates": {"about": "By transition-state theory, at kT/h over the highest in free energy of the top and the two sides, with no tunnelling, diffusion or count of equivalent paths. Where two fragments meet, a constant is per site, and is to be multiplied by both coverages. The adsorbate's atoms vibrate harmonically on a rigid slab, with imaginary modes and those under 50 cm⁻¹ raised to that, which understates the entropy of what is loosely bound. They leave out the layer's own vibrations and the entropy of its arrangements.", "°C": [200, 300, 400], "forward": {"rev-vdW-DF2_zero_point_change_to_the_top_eV": 0.02, "rev-vdW-DF2_prefactor_over_the_top_at_300_°C_per_s": "7.4e+10", "log10_rate_constant_per_s": {"rev-vdW-DF2": [2.0, 3.4, 4.4], "r²SCAN+rVV10": [2.6, 4.0, 4.9], "optB88-vdW": [0.8, 2.4, 3.6], "RPBE": [0.4, 2.1, 3.3], "range": [2.2, 1.9, 1.6], "range_without_RPBE": [1.8, 1.6, 1.3]}}, "backward": {"rev-vdW-DF2_zero_point_change_to_the_top_eV": -0.12, "rev-vdW-DF2_prefactor_over_the_top_at_300_°C_per_s": "7.1e+12", "log10_rate_constant_per_s": {"rev-vdW-DF2": [3.0, 4.7, 6.0], "r²SCAN+rVV10": [2.3, 4.2, 5.5], "optB88-vdW": [2.6, 4.4, 5.7], "RPBE": [3.3, 5.0, 6.2], "range": [1.0, 0.8, 0.7], "range_without_RPBE": [0.7, 0.5, 0.5]}}}, "in_rev-vdW-DF2": {"apart": {"H2*": "it lies clear of the slab", "O*": "O to 3 Mo", "H*": "H to 3 Mo", "OH*": "O to 3 Mo"}, "along_the_path": {"before": {"eV_against_the_top_on_the_structures_mesh": -0.66, "parting_H1–H2_Å": 0.8, "forming_H1–O3_Å": 2.19, "bonded": "H to 1 Mo (×2); O to 3 Mo"}, "top": {"eV_against_the_top_on_the_structures_mesh": 0.0, "parting_H1–H2_Å": 1.12, "forming_H1–O3_Å": 1.22, "bonded": "H to 1 Mo (×2); O to 3 Mo"}, "after": {"eV_against_the_top_on_the_structures_mesh": -0.92, "parting_H1–H2_Å": 3.23, "forming_H1–O3_Å": 0.97, "bonded": "H to 3 Mo; O to 3 Mo"}}, "at_the_top": {"bonds_to_the_slab_Å": {"H1–Mo(s)": [1.94], "H2–Mo(s)": [1.87], "O3–Mo(s)": [2.12, 2.12, 2.13]}, "own_bonds_Å": {"H1–O3": 1.22}, "bader_charge_e": -0.99, "bader_charges_e": {"H1": 0.39, "H2": -0.32, "O3": -1.06}, "work_function_eV": {"the_layer_alone": 5.43, "with_it": 5.49}, "wavenumbers_cm-1": "1393i 323 345 367 490 901 981 1483 1698", "to_the_nearest_spectators_Å": ["O3–O(l) 2.81", "O3–O(l) 2.81", "H2–O(l) 3.44"], "structure_Å": "H1 0.00 0.00 1.65; H2 -0.91 0.64 1.55; O3 0.91 -0.65 1.16; Mo(s) -0.42 0.30 -0.22; Mo(s) 0.48 -2.28 -0.13; Mo(s) 2.31 0.31 -0.13; O(l) 3.72 -0.69 1.03; O(l) 1.89 -3.28 1.03; O(l) -3.57 -1.47 0.97"}}, "notes": ["H2* is bound differently on the clean face (H to 1 Mo (×2)), so the two faces' values are of unlike states."], "doubts": ["Some of these results are doubtful; see the notes after them."], "notes_on_the_results": {"doubts": ["On PET-MAD 17 of 40 starts of H2* on the clean face broke up, so it may split as it lands. Its state is only the lowest that stayed whole."]}, "run_times": ["a search for a fragment's layers with the learned potential PET-MAD (89 atoms): 1,288 s on 16 vCPUs (AMD EPYC).", "anneals by molecular dynamics, and relaxations with a learned potential, and not DFT (73 atoms): 126 s on one shared H100.", "relaxations with a learned potential, and not DFT (73 atoms): 1 s on one shared H100.", "rev-vdW-DF2 relaxation of a slab in our DFT code, 5 runs (73 atoms): 36 to 74 s each on 16 vCPUs (AMD EPYC).", "rev-vdW-DF2 single point on a slab in our DFT code, with a search for lower electronic states, 3 runs (73 to 76 atoms): 18 to 261 s each on 16 vCPUs (AMD EPYC).", "a search for a fragment's poses with the learned potential PET-MAD (66 atoms): 113 s on 16 vCPUs (AMD EPYC).", "a search for a step's saddles with the learned potential PET-MAD, 2 runs (67 to 76 atoms): 845 to 1,162 s each on 16 vCPUs (AMD EPYC).", "a search for a fragment's poses among spectators with the learned potential PET-MAD (75 atoms): 212 s on 16 vCPUs (AMD EPYC).", "rev-vdW-DF2 search for a saddle and its ends in our DFT code, with the learned potential PET-MAD choosing the steps (76 atoms): 400 s on 16 vCPUs (AMD EPYC).", "r²SCAN+rVV10 single point on a slab in our DFT code, with a search for lower electronic states, 2 runs (73 to 76 atoms): 95 to 136 s each on 16 vCPUs (AMD EPYC).", "optB88-vdW single point on a slab in our DFT code, with a search for lower electronic states, 2 runs (73 to 76 atoms): 36 to 39 s each on 16 vCPUs (AMD EPYC).", "RPBE single point on a slab in our DFT code, with a search for lower electronic states, 2 runs (73 to 76 atoms): 32 s each on 16 vCPUs (AMD EPYC).", "rev-vdW-DF2 force constants of an adsorbate by finite differences in our DFT code (76 atoms): 190 s on 16 vCPUs (AMD EPYC)."]}